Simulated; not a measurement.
{"material": "A free film of polar orthorhombic (Pca2₁) HfO2 with (011) faces, 4 layers of cations thick, at its crystal's own lattice, bare", "series": ["A free film of polar orthorhombic (Pca2₁) HfO2 with (011) faces, at its crystal's own lattice, bare. What changes is the thickness.", "A free film of HfO2 with faces that come from the fluorite cube's {110}, 4 layers of cations thick, at its crystal's own lattice, bare. What changes is the phase and its face.", "A free film of a compound in the phase polar orthorhombic (Pca2₁) with (011) faces, 4 layers of cations thick, at its crystal's own lattice, bare. What changes is the compound.", "A free film of polar orthorhombic (Pca2₁) HfO2 with (011) faces, 4 layers of cations thick, at its crystal's own lattice. What changes is what cancels the polarisation's bound charge."], "method": "Plane-wave PAW DFT in VASP 6.6.1, with static nuclei and a 600 eV cutoff, on a neutral periodic film of Hf8O16 with 14 Å of vacuum and a dipole correction. It was cut from the crystal's r²SCAN+rVV10 structure (indexed on a cell of 5.225, 5.015 and 5.038 Å at 90.0°, 90.0° and 90.0°), with a face of 5.225 × 7.108 Å at 90.0°. Energies are on a 2×1 k-mesh that is shifted off Γ. Levels are on a 2×2 one with Γ, which can miss a band's edge, and so are HSE06's energies, as differences from r²SCAN+rVV10's. One-shot HSE06 is HSE06's energy and levels on r²SCAN+rVV10's orbitals, without self-consistency. There is no vibrational energy, substrate or electrode. The learned potential PET-MAD, with an electrostatic term of ours, relaxed 474 arrangements of a face on 1 cut between the layers of cations, with the inside held, and then 22 whole films. It also relaxed 4 starts made from the forms that like films take at another thickness or strain, in a smaller cell or in a like compound. With steps from PET-MAD, r²SCAN+rVV10 relaxed 3 structures, and this is the lowest that keeps the phase. The others ended -2.48 and -2.48 eV from it. No larger cell was searched, and no other phase unless this film or a like one fell into it. Every atom was free, with no symmetry. The other functionals' values are single points on that structure and on its crystal's. By our own marks, a film keeps its phase if at most a twentieth of its middle layers' bonds break, as few are new, and as vectors they lie within 0.35 Å of the crystal's on average. A bond that moves by over 1.2 Å counts as broken.", "known_errors": ["r²SCAN+rVV10's bare surface energies, as means over Wulff shapes, against 17 measured on oxides, nearly all by calorimetry on powders: 28% off on average (our mark is 25%), and 7 are too large in size; the changes between them are 79% off (mark 50%), and 37 of 49 go the right way. This missed our marks. The measurements disagree too: monoclinic ZrO2 has 3.45 J/m² by its heat of solution (Radha et al., 2009), and 1.93 by that of adsorbing water (Drazin and Castro, 2015).", "r²SCAN+rVV10's shifts of the outer atoms, against 18 from diffraction on TiO2, Al2O3, MgO and ZnO: 64% off on average (our mark is 40%), and 12 are too large in size; 16 of 18 have the right sign. This missed our marks.", "The crystals' ionisation energies in HSE06, one-shot or self-consistent, against 9 from photoemission on oxides and GaN: 7% off on average (our mark is 10%), and 3 are too large in size; the changes between them are 71% off (mark 50%), and 24 of 27 go the right way. This missed our marks.", "A search with twice the effort, from another seed, found a lower form, by over 0.02 J/m², in 0 of 40 bare films that keep their phase. The largest gain was 0.00 J/m², or 0% of their mean surface energy.", "The records give the forms so found, but a film with no such start may have missed as much.", "In PBEsol, Quantum ESPRESSO's energies for each area differ from VASP's by 1.1% on average, in 82 of our bare films.", "On average over the 348 of our bare HfO2 films that had both, one-shot HSE06 differs from self-consistent HSE06 by 0.3% in the energy for each area, +0.05 eV (+0.6%) in the ionisation energy and +0.13 eV (+2.5%) in the gap.", "Another code, our DFT code, with its own PAW files, puts the polar, antipolar and tetragonal crystals' r²SCAN+rVV10 energies over the monoclinic's within 2.1 meV per cation of VASP's, and within 3.5%."], "doubts": ["Some of these results are doubtful; see the notes after them."], "thickness_at_the_crystal's_density_nm": 0.71, "r²SCAN+rVV10_phase": "Of the 31 bonds that its middle has as cut, it has broken 0, and it has made 0 new. As vectors they lie 0.35 Å from the crystal's. The coordination there is 6.2. So it keeps its phase. It is only metastable, as another film that was found lies 2.48 eV a cell (310 meV per cation) lower in r²SCAN+rVV10, at the same lattice. Of the 31 bonds that that one's middle has as cut, it has broken 5, and it has made 3 new. As vectors they lie 0.75 Å from the crystal's. The coordination there is 6.5. So it has left its phase, as it was cut.", "energies": {"about": "The film's energy over that of its crystal, for the area of its two faces, so it's their mean.", "excess_energy_J_per_m2": {"r²SCAN+rVV10": 2.125, "r²SCAN": 1.87, "PBEsol": 1.747, "LDA": 1.998, "one-shot HSE06": 1.718, "HSE06": 1.712, "spread_as_percent_of_the_main_value": 19}, "the_compound's_usual_phase": "monoclinic (P2₁/c)", "the_film's_energy_over_that_phase's_crystal_meV_per_cation": {"r²SCAN+rVV10": 1276.4, "r²SCAN": 1145.3, "PBEsol": 1072.3, "LDA": 1206.2, "one-shot HSE06": 1067.7, "HSE06": 1064.7}, "its_own_crystal's_part_of_that_meV_per_cation": {"r²SCAN+rVV10": 44.8, "r²SCAN": 61.7, "PBEsol": 60.0, "LDA": 48.6, "one-shot HSE06": 71.9, "HSE06": 72.4}}, "r²SCAN+rVV10_stress": {"about": "The film's stress beyond its crystal's, as the mean of its two faces. It's positive where a face would shrink, and x is along the cell's first axis.", "excess_stress_N_per_m": {"xx": -1.16, "yy": 4.77, "xy": 1.48}}, "r²SCAN+rVV10_polarisation": {"the_crystal's_bound_charge_by_formal_charges": "0.91 e on each face of the cell (39 μC/cm²), positive on the bottom", "cations'_mean_shift_against_the_anions_along_x_y_and_the_normal_A": {"in_the_crystal": [0.0, 0.204, -0.203], "in_the_film's_middle": [-0.038, 0.191, -0.017]}, "about_that_shift": "The film's is the crystal's, plus the mean change in each middle cation's offset from the centre of the 8 anions that are its nearest in the unstrained crystal.", "that_shift_in_the_middle_along_the_crystal's_as_percent_of_it": 51}, "levels_eV": {"the_top's_vacuum_over_the_bottom's": {"r²SCAN+rVV10": 0.68, "r²SCAN": 0.68, "PBEsol": 0.62, "LDA": 0.61, "HSE06": 0.73}, "about_the_edges": "Against the vacuum beside each face. The film's own edges are its last filled and first empty levels, wherever in the film they lie. The crystal's edges are those of the bulk, placed by the mean potential at the middle layers' cations, so they leave out surface states and confinement.", "the_film's_own_edges": {"r²SCAN+rVV10": {"top": {"ionisation_energy": 6.44, "electron_affinity": 2.41}, "bottom": {"ionisation_energy": 5.76, "electron_affinity": 1.73}, "gap": 4.03}, "one-shot HSE06": {"top": {"ionisation_energy": 7.19, "electron_affinity": 2.19}, "bottom": {"ionisation_energy": 6.51, "electron_affinity": 1.51}, "gap": 5.01}, "HSE06": {"top": {"ionisation_energy": 7.13, "electron_affinity": 2.28}, "bottom": {"ionisation_energy": 6.41, "electron_affinity": 1.56}, "gap": 4.85}}, "the_crystal's_edges": {"r²SCAN+rVV10": {"top": {"ionisation_energy": 6.97, "electron_affinity": 1.97}, "bottom": {"ionisation_energy": 6.29, "electron_affinity": 1.28}, "gap": 5.01}, "one-shot HSE06": {"top": {"ionisation_energy": 7.73, "electron_affinity": 1.46}, "bottom": {"ionisation_energy": 7.05, "electron_affinity": 0.78}, "gap": 6.27}, "HSE06": {"top": {"ionisation_energy": 7.71, "electron_affinity": 1.53}, "bottom": {"ionisation_energy": 6.98, "electron_affinity": 0.81}, "gap": 6.18}}}, "r²SCAN+rVV10_structure": {"about": "Coordinations are Hoppe's effective ones, with their weighted bond lengths. An anion's charge is Bader's, with its hydrogens'. A face's anions are those down to 1.2 Å under its outer layer of cations.", "space_group_within_0.05_A": "P1", "its_cut_leaves_two_like_faces": false, "the_crystal": {"coordination": 6.8, "bond_A": 2.131, "bader_charge_e": 2.66, "anions": ["4 O on 3 cations at 2.10 Å, -1.32 e", "4 O on 4 cations at 2.17 Å, -1.34 e"]}, "layers_of_cations_from_the_top": {"coordination": [5.2, 6.3, 6.2, 4.7], "bond_A": [2.075, 2.124, 2.109, 2.037], "bader_charge_e": [2.6, 2.64, 2.63, 2.56]}, "spacings_between_them_A": [1.507, 1.939, 1.639], "their_changes_from_the_crystal's_percent": [-15.2, 9.1, -7.8], "each_face's_anions_and_any_foreign_ones_inside": {"top": ["2 O on 2 cations at 2.00 Å, -1.25 e", "2 O on 3 cations at 2.13 Å, -1.32 e"], "bottom": ["2 O on 2 cations at 1.99 Å, -1.26 e", "2 O on 3 cations at 2.13 Å, -1.33 e"]}, "cell_A": [[5.225, 0.0, 0.0], [0.0, 7.108, 0.0], [0.0, 0.0, 20.7]], "fractional_positions": {"O": "0.4248 0.9827 0.6612; 0.2730 0.5077 0.6351; 0.8819 0.8529 0.6240; 0.7402 0.4554 0.6225; 0.1576 0.2150 0.5638; 0.6425 0.1411 0.5514; 0.2624 0.7725 0.5442; 0.7470 0.7036 0.5230; 0.3452 0.4766 0.4874; 0.8676 0.3720 0.4674; 0.7395 0.9820 0.4487; 0.2444 0.9913 0.4467; 0.1765 0.6731 0.3820; 0.5488 0.3274 0.3743; 0.7053 0.7029 0.3703; 0.0115 0.1785 0.3388", "Hf": "0.4574 0.2418 0.6266; 0.5297 0.7356 0.6177; 0.0254 0.5056 0.5572; 0.9614 0.9701 0.5415; 0.4944 0.2297 0.4620; 0.4622 0.7324 0.4494; 0.9747 0.9243 0.3771; 0.9016 0.4316 0.3759"}}, "notes_on_the_results": {"doubts": ["By formal charges, the crystal's polarisation and any moved ions leave over 11 μC/cm² on each face. So its energy and stress include those of the field and the changed polarisation throughout it, and aren't its faces' own.", "Any faces with which it leaves its phase are passed over, so its faces needn't be those that it has at other thicknesses.", "No barrier towards the lower film was calculated, so this one may only rest on a shoulder on the way there."]}, "run_times": ["a crystal's r²SCAN+rVV10 relaxation in VASP, with steps from PET-MAD, 6 runs (12 atoms): 264 to 519 s each on 8 vCPUs (AMD EPYC).", "a search of the faces with the learned potential PET-MAD, 2 runs (24 atoms): 241 to 547 s each on 16 vCPUs (AMD EPYC, Intel Xeon).", "a film's r²SCAN+rVV10 relaxation in VASP, with steps from PET-MAD, 3 runs (24 atoms): 433 to 2,059 s each on 8 vCPUs (AMD EPYC, Intel Xeon).", "relaxations with the learned potential PET-MAD (24 atoms): 58 s on 8 vCPUs (AMD EPYC).", "a film's single points in VASP, in r²SCAN+rVV10, r²SCAN, PBEsol and the LDA, with Bader's charges by critic2 (24 atoms): 328 s on 8 vCPUs (AMD EPYC).", "a film's one-shot HSE06 single point in VASP, after one in r²SCAN+rVV10 (24 atoms): 152 s on 16 vCPUs (AMD EPYC).", "a film's HSE06 single point in VASP, after one in r²SCAN+rVV10 (24 atoms): 793 s on 16 vCPUs (AMD EPYC).", "a crystal's single points in VASP, in r²SCAN+rVV10, r²SCAN, PBEsol and the LDA, with Bader's charges by critic2, 2 runs (12 atoms): 138 to 257 s each on 8 vCPUs (AMD EPYC, Intel Xeon).", "a crystal's one-shot HSE06 single point in VASP, after one in r²SCAN+rVV10, 3 runs (12 atoms): 124 to 135 s each on 8 vCPUs (AMD EPYC, Intel Xeon).", "a crystal's HSE06 single point in VASP, after one in r²SCAN+rVV10, 3 runs (12 atoms): 583 to 711 s each on 32 vCPUs (AMD EPYC).", "a crystal's r²SCAN+rVV10 relaxation in VASP, with steps from PET-MAD, 3 runs (12 to 24 atoms): 415 to 482 s each on 16 vCPUs (AMD EPYC).", "a crystal's single points in VASP, in r²SCAN+rVV10, r²SCAN, PBEsol and the LDA, with Bader's charges by critic2 (12 atoms): 176 s on 16 vCPUs (AMD EPYC)."]}